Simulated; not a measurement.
{"formula": "LiH", "space_group": "Fm-3m", "property": "the elastic constants, and the bulk, shear and Young's moduli, in a hybrid", "method": {"name": "small strains in a hybrid, starting from the crystal as relaxed in B3LYP", "program": "dft", "run_in": "B3LYP", "as_run": ["The DFT code strained the relaxed crystal in B3LYP. Its stresses are corrected for a coarse k-mesh by runs of r²SCAN."], "in_general": "The crystal is strained slightly along each independent direction, in the hybrid that relaxed it and its own magnetic order. Each cell's atoms are relaxed on a coarse k-mesh, and r²SCAN's change of stress on a fine one corrects for that, except in a magnetic or correlated insulator, or where a strain nearly closes r²SCAN's gap. The moduli are Hill's means at 0 K. The DFT code relaxes the crystal and each strained cell's atoms, and gives the stresses. Our own scripts combine them and fit the constants."}, "notes": ["The DFT code strained the relaxed crystal in B3LYP. Its stresses are corrected for a coarse k-mesh by runs of r²SCAN."], "values": {"bulk_modulus_in_GPa": 36, "shear_modulus_in_GPa": 42, "Young's_modulus_in_GPa": 91}, "structure": {"cell": {"a": 4.003}, "sites": [["Li", "4a", 0, 0, 0], ["H", "4b", 0.5, 0.5, 0.5]], "relaxed_in": "B3LYP", "starting_structure": "a measured one, of the deuterated compound, from the Crystallography Open Database"}, "notes_on_the_results": {"notes": ["Elastic constants in GPa (atoms relaxed under strains of about 1%): C₁₁ = 75.6, C₁₂ = 16.6, C₄₄ = 53.0.", "A polycrystal, by Hill's mean: bulk modulus 36.3 GPa, shear modulus 41.9 GPa, Young's modulus 90.7 GPa, Poisson's ratio 0.08.", "Held at the hybrid's lattice and not its own, and with its atoms relaxed, r²SCAN gives a bulk modulus of 36.4 GPa and a shear modulus of 44.6 GPa."]}, "run_times": {"this_calculation": ["r²SCAN relaxation in a fixed cell for the elastic constants, 3 runs (2 atoms, 10×10×10 k-mesh, 1 step): 1 s each on 4 vCPUs (AMD EPYC), summing to 3 s.", "B3LYP relaxation in a fixed cell for the elastic constants, 2 runs (2 atoms, 6×6×6 k-mesh, 1 step): 1 to 2 s each on 16 vCPUs (AMD EPYC).", "r²SCAN single point for the elastic constants, 4 runs (2 atoms): from 1 s (6×6×6 k-mesh) to 1 s (10×10×10 k-mesh) on 4 vCPUs (AMD EPYC), summing to 4 s.", "Together these used 76 vCPU-seconds."]}}